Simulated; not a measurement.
{"formula": "YCoGa", "space_group": "C2/m", "property": "magnetic ordering temperature, exchange couplings and magnons", "method": {"name": "r²SCAN linear response, with a classical Monte Carlo", "program": "The DFT code and UppASD 6.0.2"}, "notes": ["These values belong to the calculated collinear order, which may well not be the real one, and another order would have others.", "The spins are turned slightly, with all the electrons free to relax, and the energy is mapped on E = −Σ J e·e over pairs of unit vectors, so a positive J favours parallel spins.", "The Curie–Weiss temperature is much rougher than an ordering temperature, and can have the wrong sign where couplings compete.", "A coupling's neighbours are the number of such pairs that an atom of its first site has, on average.", "The remaining notes are on the crystal's structure and ground state.", "r²SCAN puts the magnetic metals Cr, Fe and Co too low in energy beside many of their compounds, so one that has been made can seem unstable, most of all where that element is among its competing phases.", "r²SCAN can give a metal moments that are too large, or that the real one lacks, and can choose the wrong order."], "caution": "Some of these results are doubtful; see the notes after them.", "structure": {"cell": {"a": 11.682, "b": 4.035, "c": 4.943, "beta": 104.69}, "sites": [["Y", "4i", 0.1156, 0, 0.3207], ["Co", "4i", 0.2121, 0, 0.8935], ["Ga", "4i", 0.4108, 0, 0.2046]], "relaxed_in": "r²SCAN", "starting_structure": "a calculated one from the Alexandria database"}, "values": {"neel_temperature_K": 234, "mean_field_temperature_K": 772, "curie_weiss_temperature_K": 683, "model_keeps_the_order": true, "magnon_bandwidth_meV": 1010, "mean_spins_with_what_they_induce_μB": {"Co": 0.95}, "chief_couplings": [{"pair": "Co–Co", "distance_Å": 2.34, "neighbours": 2, "spins": "parallel", "J_meV": 107.0}, {"pair": "Co–Co", "distance_Å": 4.04, "neighbours": 2, "spins": "parallel", "J_meV": -10.6}, {"pair": "Co–Co", "distance_Å": 4.66, "neighbours": 2, "spins": "opposed", "J_meV": -2.3}, {"pair": "Co–Co", "distance_Å": 6.18, "neighbours": 2, "spins": "parallel", "J_meV": -4.8}, {"pair": "Co–Co", "distance_Å": 6.18, "neighbours": 6, "spins": "opposed", "J_meV": 0.2}, {"pair": "Co–Co", "distance_Å": 6.93, "neighbours": 4, "spins": "parallel", "J_meV": 5.4}, {"pair": "Co–Co", "distance_Å": 7.79, "neighbours": 1, "spins": "parallel", "J_meV": -12.0}]}, "ground_state": {"method": "r²SCAN", "program": "dft", "energy_above_hull_meV_per_atom": 94, "magnetic_order": "antiferromagnetic"}, "notes_on_the_results": {"notes": ["In this calculation it is a metal.", "All of one atom's couplings add up to: Co +200 meV. In such a sum each counts as positive where it favours this order. The model fades them out between 12 and 24 Å, and each sum is of the faded ones, though the chief couplings are given whole. In the model, parallel spins lie 12 meV per spin above this order, with the structure held.", "In the model this order is stable against every small turn, so no spiral, canting or other order lies lower.", "Moments this small change their size as they turn, which the model leaves out, so the temperatures may be wrong by a factor of two or more.", "The magnons are from linear spin-wave theory without anisotropy, and long waves travel at 28 km/s in the fastest direction. The long waves' speed in the slowest direction couldn't be settled. But the long waves depend too much on distant couplings for that to be given as a value. The higher magnons would be broadened by the electrons' spin flips. The model holds these small moments at a fixed size, so its magnons may be far off.", "The response is on a k-mesh of 400 points, with a smearing of 0.1 eV.", "A metal's distant couplings converge slowly. In our test on 142 metals of up to 16 atoms, by the force theorem, a k-mesh 1.5 times as fine, with the couplings faded out by 36 Å, changed the mean-field temperature by a median 1%. It changed those stiffnesses and magnon speeds that we would give as values by a median 3%, and one in ten by over 14%, and it reversed the order's stability against small turns in 9 of the metals.", "The remaining notes are on the crystal's structure and ground state.", "Another structure of this formula, one from the Materials Project in space group Pnma, lies 42 meV per atom below the crystal."]}, "run_times": {"this_property": ["r²SCAN single point (12 atoms, 81 k-points, spin-polarised, light settings): 15 s on 4 vCPUs (Intel Xeon).", "r²SCAN single point with exchange couplings (12 atoms, 400 k-points, spin-polarised): 7.5 min on 16 vCPUs (Intel Xeon).", "UppASD, classical Heisenberg Monte Carlo temperature scan with the model's ground state and spin waves (4 spins and 2,048 couplings per cell, supercells of some thousands of spins): 7.6 min on 2 vCPUs (AMD EPYC).", "Together these used 2.3 vCPU-hours."]}}